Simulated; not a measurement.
{"formula": "FrEuMo2O8", "space_group": "P-3m1", "property": "Mössbauer parameters", "of": {"nucleus": "151Eu"}, "method": {"name": "r²SCAN", "program": "dft", "known_error": "In our tests its isomer shifts missed 26 measured ones by 1.3 mm/s on average, of a range of 14."}, "notes": ["The parameters are for atoms at rest. Velocities are for the γ ray of 21.54 keV. They are calculated without the U, on the structure and in the magnetic order that r²SCAN+U gave. The coupling is eQVzz, for the ground level's tabulated quadrupole moment Q of +903 mb (Stone, IAEA, INDC(NDS)-0833, 2021).", "The isomer shift is against EuF₃, from the density at the nucleus by a straight line that is fitted to the measured shifts of 26 sites. It spreads the shifts of Eu(II) about half as widely again as they are measured. For Eu(III) it has held only in oxides and a fluoride. Beside Cl and Br, r²SCAN left that ion partly divalent, and its shift 4 mm/s too low. We haven't compared this nucleus's calculated couplings with measured ones.", "Spin–orbit coupling is left out, which can move the gradients at and beside Eu. In our tests it moved some heavy elements' by next to nothing, and Bi's in Bi₂Se₃ by over half.", "The gradients are those of the magnetic state, whose order, uneven filling of the orbitals or slight distortion can give a site a gradient or an asymmetry that the structure's symmetry forbids.", "The remaining notes are on the crystal's structure and ground state.", "Nearly all the compounds of Fr from which the hull is built are copies of like elements' compounds, so a missing competing phase is likelier than usual.", "r²SCAN puts Eu's filled 4f levels too high, which narrows the gap of a compound of divalent Eu or closes it, and its volume can be 5% too small. It also binds trivalent Eu too weakly, by about 0.6 eV for each Eu atom beyond its usual error, in our test against measurement.", "Beside the open 4f shell of trivalent Ce, Eu or Yb, the gap in r²SCAN+U usually opens at the 4f levels, and was 4 to 8 times too narrow in our tests on five oxides.", "r²SCAN+U can choose the wrong magnetic order, or give one to a crystal that really has none."], "caution": "The crystal's structure or ground state is in some doubt; see the notes after the results.", "structure": {"cell": {"a": 6.07, "c": 8.462}, "sites": [["Fr", "1a", 0, 0, 0], ["Eu", "1b", 0, 0, 0.5], ["Mo", "2d", "1/3", "2/3", 0.2667], ["O", "2d", "1/3", "2/3", 0.0632], ["O", "6i", 0.1728, 0.8272, 0.3341]], "relaxed_in": "r²SCAN+U (U = 2.7 eV on Mo)", "starting_structure": "a guess, made by putting other elements into another crystal's structure, with its cell estimated from like compounds, by learned potentials and a fit to DFT's volumes"}, "values": {"sites": {"Eu": {"isomer_shift_mm_per_s": 2.2, "quadrupole_coupling_mm_per_s": null}}}, "ground_state": {"method": "r²SCAN+U", "program": "dft", "energy_above_hull_meV_per_atom": 29, "magnetic_order": "ferromagnetic", "kind_of_order_is_decided_in_this_method": false}, "notes_on_the_results": {"notes": ["At Eu the calculation gives a quadrupole coupling eQVzz of −8.47 mm/s, from Vzz = −6.74 at 48° to its shortest bond (to O) and η = 0.28, with Vzz in 10²¹ V/m².", "No quadrupole coupling is given as a value, since the f shell isn't half full, and this calculation can't be relied on for which of its orbitals are filled.", "No hyperfine field is given, since in our tests at Eu and Gd its contact part was 3 to 8 times the whole measured field.", "The remaining notes are on the crystal's structure and ground state.", "The crystal lies 29 meV per atom above another structure of this formula, one built by analogy with a form of CsEuMo₂O₈, in space group Pccm.", "Its Eu has a moment of about 6 μB, which marks it as trivalent, or nearly so. The real trivalent ion has no moment in its ground state, since its orbital moment, which is left out here, cancels its spin. r²SCAN+U also puts its one empty majority-spin 4f level at or just above the Fermi level, which closes any real gap or makes it far too narrow.", "The magnetic order is undecided, since the lowest states are too close to rank with confidence.", "The gap depends on the order: in r²SCAN+U and on the same k-points, another state, with opposed spins and no net moment, has a gap that is 0.07 eV wider.", "A distortion to a lower symmetry strains the crystal by up to 1.1% and shifts atoms by up to 0.06 Å, which is averaged out in the structure that is given."]}, "run_times": {"this_property": ["r²SCAN single point, 2 runs (24 atoms, spin-polarised): 70 s (24 k-points) and 2.2 min (72 k-points) on 16 vCPUs (Intel Xeon).", "r²SCAN single point with electric field gradients (24 atoms, 72 k-points, spin-polarised): 1.9 min on 16 vCPUs (Intel Xeon).", "Together these used 85 vCPU-minutes."]}}